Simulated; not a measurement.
{"compound": "Ti(C4H10Se)2Cl4", "formula": "C8H20Cl4Se2Ti", "g_per_mol": 463.9, "ligands_with_charges_guessed_from_their_bond_lengths": {"C4H10Se": "CC[Se]CC, bound by 1 Se", "Cl": "[Cl-], bound by 1 Cl"}, "crystal": "The start is a measured structure (at 298 K, Peggy J. McKarns et al., 1998, doi:10.1021/ic970945q; COD 4322636). As it's used here, it's in P2_1/c and is made of molecules, with 4 C8H20Cl4Se2Ti in a primitive cell.", "method": "Plane-wave PAW DFT in VASP 6.6.1, at 520 eV, without spin–orbit coupling. rev-vdW-DF2 relaxed the crystal, with its cell and in its starting symmetry unless a mode at Γ proved clearly unstable, and the free molecule. r²SCAN-D4, r²SCAN+rVV10 and, in all but the dearest crystals, PBE0-D4 are single points on those structures. The compound is taken to stay this crystal and to evaporate whole: melting, other crystal forms, the loss of a ligand and decomposition weren't calculated, so a value doesn't show that it can be sublimed. Each molecule is in a cube that keeps it over 9 Å from its images, with a dipole correction. The crystal's k-mesh is 2×2×1 for its energies, in a primitive cell of 8.0×13.0×16.6 Å, and repeats over at least 10.5 Å for its relaxation. PBE0's exact exchange is cut off at 7 Å in both phases. No larger or smaller molecule was tried in the vapour. Every method shares rev-vdW-DF2's harmonic vibrations. The crystal has no thermal expansion or disorder, which overstates the entropy of sublimation and the pressure. The gas is ideal, with one conformer and any mirror image. Above its melting point the real pressure is the liquid's, which is lower. The vibrations come from finite differences, of 0.007 Å in the gas and 0.007 Å in the crystal, in a cell of 280 atoms at one k-point, with Phonopy and no dipole–dipole correction. Imaginary modes count as real, and none as under 8 cm⁻¹. By our own approximation, each group that can turn has a weak further spring, so that its entropy tends to a free rotor's and doesn't grow without limit.", "known_errors": ["In a check against measurements, rev-vdW-DF2 met our marks for enthalpies and temperatures, but missed our mark for changes between like compounds. They're mostly halides, carbonyls, cyclopentadienyls and β-diketonates, with no amide or alkoxide. Some vibrations, single points and gases' shapes were redone after its first scores.", "On 69 measured crystals the enthalpy's mean error was 13% in rev-vdW-DF2, 13% in r²SCAN-D4, 19% in r²SCAN+rVV10 and 11% in PBE0-D4, with biases of +8%, +3%, +17% and +3%. Part of that is the measurements', as two of one compound differ by 13% on average, in the 39 that have several. In rev-vdW-DF2 the change between 92 like pairs was off by 14 kJ/mol (81% of its mean size), with the right sign in 40 of the 53 changes of 10 kJ/mol or more.", "On 29, the kelvins at which a measured pressure is reached were off by 8%, 12%, 8% and 12%, in that order of methods, and the pressures by a mean 1.0, 1.6, 1.0 and 1.7 powers of ten. For the 16 metal-organics, hypothetical packings included, log10 of the calculated pressure over the measured one averaged +1.2, +1.9, +0.1 and +2.4, and 9 M(acac)3's entropies of sublimation were 12 to 20% too high, which r²SCAN+rVV10's high enthalpies offset.", "Hypothetical packings were off by 24% in 25 enthalpies and 15% in 6 temperatures, in rev-vdW-DF2. The worst temperature, ZrBr4's, was off by -44%.", "A second DFT program, our DFT code, repeated 44 early crystals' static energies on the same structures. It differed by a mean 1.5% in r²SCAN+rVV10, but was always lower in rev-vdW-DF2: by 4 to 7% for compounds with carbon, and by up to 18% for halides.", "In small crystals, 680 eV (six tested) or finer grids (five) moved the static energies by 0.6% at most. Another 3 Å on the least vacuum and the mesh's least repeat (eleven) moved them by up to 0.3%, or 2% in SbI3. A larger cell for the vibrations moved six crystals' entropies by up to 1.6%, and their lowest optical modes by up to 7%, but in 39 whose first cell had forces of over 0.04 eV/Å it moved the entropy by up to 6%, and in 17 of those a low mode by 10 to 58%. ", "For a random 30 early molecules of over 35 atoms, a longer search of the gas's shapes, from another seed, gained at most 0.6 kJ/mol (0.3% of the static energy). "], "spin": {"net_unpaired_electrons": "0", "about": "No other spin of the crystal's own molecule was calculated."}, "sublimation": [{"change": "Ti(C4H10Se)2Cl4, crystal → Ti(C4H10Se)2Cl4, gas", "static_energy_kJ_per_mol": {"rev-vdW-DF2": 136.1, "r²SCAN-D4": 118.2, "r²SCAN+rVV10": 135.1, "PBE0-D4": 119.5, "range": "17.9 kJ/mol, 14% of their mean size"}, "enthalpy_at_298_K_kJ_per_mol": {"rev-vdW-DF2": 132.8, "r²SCAN-D4": 115.0, "r²SCAN+rVV10": 131.9, "PBE0-D4": 116.2, "range": "17.8 kJ/mol, 14% of their mean size"}, "entropy_at_298_K_and_1_bar_J_per_mol_K": 238, "zero_point_change_kJ_per_mol": -1.3}], "vapour_pressure_over_the_crystal": {"°C": [25, 125, 175, 225], "log10_Pa": {"rev-vdW-DF2": [0.0], "r²SCAN-D4": [-2.7, 2.3, 3.9, 5.3], "r²SCAN+rVV10": [-5.7, 0.1, 2.0, 3.5], "PBE0-D4": [-3.0, 2.1, 3.8, 5.1]}, "K_at_which_it_is_133_Pa_(1_Torr)": {"rev-vdW-DF2": 456, "r²SCAN-D4": 394, "r²SCAN+rVV10": 453, "PBE0-D4": 398, "range": "62 K, 15% of their mean size"}}, "parts_of_the_first_static_energy_kJ_per_mol": {"parting_the_rigid_molecules_in_rev-vdW-DF2": 143.2, "their_relaxing_in_the_gas_in_rev-vdW-DF2": -7.1, "the_D4_term_of_r²SCAN-D4": 68.4, "the_D4_term_of_PBE0-D4": 117.1}, "in_rev-vdW-DF2": {"mean_bonds_Å": {"measured": {"Ti–Cl": 2.251, "Ti–Se": 2.751}, "relaxed_crystal": {"Ti–Cl": 2.277, "Ti–Se": 2.781}, "gas": {"Ti–Cl": 2.268, "Ti–Se": 2.813}}, "crystal": {"density_g_per_cm3": 1.833, "short_contacts_between_molecules_Å": {"Cl···H": 2.76, "Cl···C": 3.53, "H···H": 2.38}, "lowest_optical_modes_at_Γ_cm-1": "13 23 26 31 31 35 36 37 37 38 40 44", "space_group": "P2_1/c", "hall_symbol": "-P 2ybc", "cell_Å_and_degrees": [8.003, 13.019, 16.664, 90.0, 104.519, 90.0], "fractional_sites": "Se 0.7124 0.7425 0.8884; Se 0.9207 0.9786 0.8803; Ti 0.7486 0.8554 0.7508; Cl 0.5105 0.9384 0.7728; Cl 0.6022 0.7330 0.6663; Cl 0.8120 0.9709 0.6620; Cl 0.0123 0.7737 0.7824; C 0.4063 0.6952 0.9452; C 0.7664 0.5243 0.9310; C 0.2910 0.0115 0.9325; C 0.9019 0.1988 0.9154; C 0.4645 0.7036 0.8653; C 0.8059 0.6046 0.8725; C 0.1438 0.0135 0.8546; C 0.8097 0.1154 0.8572; H 0.2677 0.6757 0.9304; H 0.4247 0.7682 0.9796; H 0.4777 0.6355 0.9868; H 0.6272 0.5080 0.9188; H 0.8141 0.5472 0.9964; H 0.8307 0.4518 0.9217; H 0.4137 0.0262 0.9158; H 0.3015 0.9358 0.9631; H 0.2751 0.0703 0.9775; H 0.8314 0.2717 0.8984; H 0.9055 0.1815 0.9806; H 0.0353 0.2111 0.9107; H 0.3952 0.7641 0.8243; H 0.4525 0.6309 0.8306; H 0.7520 0.5850 0.8069; H 0.9451 0.6182 0.8825; H 0.1607 0.9563 0.8088; H 0.1244 0.0896 0.8251; H 0.6776 0.1024 0.8628; H 0.8049 0.1320 0.7920"}, "gas": {"Ti(C4H10Se)2Cl4": {"search": "The learned potential OrbMol-v2 relaxed 56 shaken starts, with any groups turned, and no other isomer tried. DFT relaxed the shape that it has in the crystal's start, and the potential's lowest. The second ended lower, by 2.5 kJ/mol.", "ligand_atoms_at_bonding_distance": "Ti has 4 Cl and 2 Se", "dipole_D": 5.17, "symmetry_within_0.3_Å": {"symmetry_number": 1, "is_chiral": true}, "lowest_modes_cm-1": "12 35 43 63 68 72 80 85 96 98 102 115", "structure_Å": "Se -0.297 -1.987 0.559; Se 1.846 0.551 -0.585; Ti -0.845 0.753 0.188; Cl 0.270 0.797 2.209; Cl -2.902 0.355 0.973; Cl -0.833 2.960 -0.172; Cl -1.219 0.080 -1.969; C -0.817 -3.768 2.809; C -0.965 -3.524 -1.812; C 1.504 2.259 -2.999; C 4.132 2.339 -0.267; C -1.147 -2.372 2.310; C -1.617 -2.968 -0.558; C 2.020 0.911 -2.533; C 2.664 2.220 0.104; H -1.320 -3.944 3.774; H 0.265 -3.895 2.961; H -1.157 -4.550 2.113; H -0.160 -4.234 -1.567; H -0.545 -2.720 -2.433; H -1.717 -4.055 -2.418; H 1.615 2.332 -4.093; H 2.068 3.094 -2.556; H 0.442 2.390 -2.753; H 4.553 3.253 0.182; H 4.713 1.481 0.102; H 4.280 2.410 -1.355; H -0.762 -1.585 2.971; H -2.223 -2.204 2.162; H -2.004 -3.766 0.091; H -2.423 -2.256 -0.782; H 3.086 0.765 -2.759; H 1.454 0.082 -2.982; H 2.508 2.140 1.187; H 2.052 3.051 -0.270"}}}, "doubts": ["Some of these results are doubtful; see the notes after them."], "notes_on_the_results": {"doubts": ["Free Ti(C4H10Se)2Cl4 has 1 mode under 15 cm⁻¹ in size. Unless it's only a group's turning, such a mode swings too far in the harmonic model, and each may overstate the pressure two to four times."]}, "run_times": ["r²SCAN single point on a molecule, to choose its spin, in VASP (35 atoms): 168 s on 16 vCPUs (AMD EPYC).", "rev-vdW-DF2 relaxation of a crystal and its cell in VASP (140 atoms): 1,407 s on 16 vCPUs (AMD EPYC).", "rev-vdW-DF2 force constants of a crystal by finite differences in VASP, 15 runs (280 atoms): 2,007 to 4,192 s each on 32 vCPUs (AMD EPYC, Intel Xeon).", "phonons and free energies from the force constants, in Phonopy (140 atoms): 5 s on 4 vCPUs (AMD EPYC).", "single points on a crystal, up to r²SCAN+rVV10, in VASP (140 atoms): 456 s on 16 vCPUs (AMD EPYC).", "single points on a crystal, up to PBE0, in VASP (140 atoms): 2,596 s on 16 vCPUs (Intel Xeon).", "rev-vdW-DF2 single point on a molecule in its crystal's shape, in VASP (35 atoms): 151 s on 16 vCPUs (Intel Xeon).", "a search of a molecule's shapes, with the learned potential OrbMol-v2 (35 atoms): 174 s on 8 vCPUs (AMD EPYC).", "rev-vdW-DF2 relaxation of a molecule in VASP, 2 runs (35 atoms): 1,045 to 1,923 s each on 16 vCPUs (AMD EPYC, Intel Xeon).", "rev-vdW-DF2 force constants of a molecule by finite differences in VASP, 5 runs (35 atoms): 2,099 to 3,385 s each on 16 vCPUs (AMD EPYC, Intel Xeon).", "single points on a molecule, up to r²SCAN+rVV10, in VASP (35 atoms): 446 s on 16 vCPUs (Intel Xeon).", "single points on a molecule, up to PBE0, in VASP (35 atoms): 222 s on 16 vCPUs (Intel Xeon)."]}